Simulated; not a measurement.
{"material": "amorphous Ti₅₇Ga₃₇Ta₆ oxide", "family": "optical oxide films and glasses", "design": {"base": "Ti", "second": "Ga", "second_percent": 37, "third": "Ta", "third_percent": 6, "fourth": null, "fourth_percent": 0}, "nominal_atomic_percent": {"Ga": 13.01, "O": 64.85, "Ta": 2.11, "Ti": 20.04}, "method": "One cell of this glass, which learned potentials quenched from the melt and DFT then relaxed. One cell's values scatter about the glass's. Springs kept the hot anions from pairing. So fast a quench leaves more disorder than a real glass has, and the composition may really crystallise or unmix. VASP then calculated the cells in r²SCAN+rVV10 at one k-point, without spin. A cell counts as relaxed if no force is over 0.15 eV/Å. A learned potential proposes how the ions follow a strain or a field, and directions in which it slides are pinned. That can leave one cell's modulus a fifth too high. The moduli are Voigt's averages, an upper bound. Neighbours are counted within 1.32 times the cation's usual distance to its three nearest anions, and their means are over the cations. The mean bond length averages each kind of bond's median. The formation energy is from the elements' crystals and molecules, whose runs had their own cutoff and k-meshes, with no correction. The electrons' responses are plain r²SCAN's. The spectrum is of independent electrons on a finer mesh, with the empty bands raised by HSE06's shift. Tauc's line is fitted where α is 30,000 to 200,000 per cm, and no gap is given where it ends well below the cells' lowest transitions. The index is at 633 nm, from ε∞ in a finite field, with that spectrum's dispersion.", "check_against_measurements": {"summary": "Against measurements on dense films and bulk glasses of oxides and oxynitrides, this method's mean error, and its root-mean-square error in a change, were: density 1% low and 5% (45 cases); Young's modulus 18% low and 21% (29 cases); index 1% high and 3% (34 cases); dielectric constant κ 3% low and 37% (76 cases); Tauc gap 13% low and 23% (31 cases, and 1 with no value). Over amorphous materials of all sorts, they were 1% high and 2% for 50 bond lengths, and 1% high and 13% for 53 coordination numbers. No formation energy or thermal conductivity was compared.", "properties": {"density": {"bar": "met", "least_change_taken_as_resolved": "12%"}, "Young's modulus": {"bar": "missed, with an error in a change of 21% (23% among films), against a bar of 11% and 64% for predicting no change", "least_change_taken_as_resolved": "26%"}, "refractive index": {"bar": "missed, with an error in a change of 4.1% among films, against a bar of 3.5% and 19% for predicting no change", "least_change_taken_as_resolved": "7%"}, "dielectric constant κ": {"bar": "missed, with an error in a change of 37% (45% among films), against a bar of 15% and 90% for predicting no change", "least_change_taken_as_resolved": "57%"}, "Tauc gap": {"bar": "missed, with an error in a change of 23%, against a bar of 9% and 39% for predicting no change", "least_change_taken_as_resolved": "26%"}, "mean bond length": {"bar": "missed, with an error in a change of 2.7% among films, against a bar of 2% and 22% for predicting no change", "least_change_taken_as_resolved": "4%"}, "mean coordination number": {"bar": "missed, with an error in a change of 13% (15% among films), against a bar of 10% and 69% for predicting no change", "least_change_taken_as_resolved": "17%"}}}, "atoms_in_the_cell": {"Ga": 14, "O": 66, "Ta": 2, "Ti": 20}, "density_g_per_cm3": 4.749, "youngs_modulus_gpa": 133.825, "mean_coordination": 5.417, "mean_bond_length_angstrom": 1.942, "formation_energy_ev_per_atom": -2.802, "static_dielectric_constant": 21.558, "refractive_index": 2.217, "tauc_gap_ev": 4.17, "bulk_modulus_gpa": 109.373, "shear_modulus_gpa": 51.627, "electronic_dielectric_constant": 4.67, "hse06_gap_between_levels_at_gamma_ev": 4.044, "failures": [], "structure_from_the_learned_potential": {"cubic_cell_side_angstrom": 10.583, "positions_angstrom": {"Ga": [[10.147, 4.278, 7.564], [4.75, 6.043, 6.965], [4.822, 1.212, 7.613], [3.704, 1.923, 4.892], [2.054, 2.216, 7.756], [2.296, 10.034, 8.933], [2.003, 6.731, 6.531], [4.441, 4.072, 9.482], [4.516, 1.245, 10.444], [2.001, 5.453, 8.911], [6.525, 9.382, 0.375], [1.313, 10.575, 3.538], [1.084, 9.845, 6.084], [4.503, 6.215, 1.491]], "O": [[2.686, 3.753, 8.738], [6.436, 7.695, 10.218], [8.456, 6.991, 5.773], [9.567, 10.479, 8.421], [1.084, 6.48, 4.88], [6.229, 5.202, 6.031], [10.489, 10.57, 2.167], [0.716, 5.671, 7.554], [9.925, 1.538, 0.354], [0.281, 2.536, 7.211], [8.915, 4.143, 6.209], [3.06, 3.27, 3.822], [7.699, 4.852, 9.76], [3.394, 7.615, 0.851], [5.413, 5.358, 8.636], [10.103, 3.677, 9.344], [6.23, 5.547, 1.414], [6.765, 10.325, 9.375], [9.548, 2.369, 3.288], [5.532, 1.873, 4.536], [7.193, 4.084, 3.58], [4.998, 7.554, 5.691], [5.004, 10.416, 6.22], [3.621, 8.748, 3.362], [7.592, 9.722, 6.622], [1.251, 6.131, 10.385], [0.851, 9.016, 4.387], [7.564, 2.309, 1.255], [5.667, 8.396, 1.922], [3.831, 5.769, 3.154], [10.167, 8.718, 10.508], [5.254, 2.449, 9.308], [0.713, 7.839, 1.962], [6.373, 7.452, 7.6], [2.27, 9.734, 0.214], [3.014, 2.094, 0.51], [3.998, 0.205, 8.932], [5.067, 10.513, 0.965], [1.551, 4.883, 2.436], [1.363, 1.254, 9.487], [8.005, 9.864, 1.472], [9.347, 5.564, 3.664], [8.793, 7.287, 8.681], [6.972, 6.692, 3.741], [6.536, 1.505, 7.059], [1.166, 2.603, 1.907], [8.475, 1.392, 5.617], [8.347, 7.307, 1.593], [1.844, 0.293, 7.347], [2.944, 0.253, 4.73], [2.533, 0.275, 2.22], [7.395, 0.932, 3.355], [10.409, 8.512, 6.595], [1.303, 8.417, 8.802], [3.272, 5.384, 5.84], [0.551, 3.775, 4.616], [3.178, 6.607, 8.023], [9.157, 4.412, 1.405], [8.27, 2.039, 9.015], [6.365, 9.318, 4.452], [3.606, 2.313, 6.711], [0.501, 0.865, 5.021], [2.612, 8.545, 6.214], [3.722, 4.718, 0.527], [4.859, 2.792, 2.04], [9.034, 8.573, 3.632]], "Ta": [[4.068, 9.144, 5.16], [7.778, 5.213, 5.093]], "Ti": [[8.738, 1.066, 2.053], [10.529, 4.122, 2.913], [3.713, 9.326, 1.646], [10.013, 2.297, 5.16], [8.517, 3.507, 10.434], [7.024, 6.553, 9.095], [6.847, 0.589, 5.28], [1.334, 1.106, 0.881], [10.196, 7.65, 4.805], [7.685, 0.469, 8.114], [6.927, 8.119, 6.056], [10.106, 1.639, 9.097], [1.446, 7.815, 0.255], [7.137, 8.326, 2.986], [10.003, 8.565, 8.54], [2.987, 3.445, 1.838], [7.849, 5.63, 2.143], [6.368, 2.553, 2.893], [2.54, 5.122, 4.163], [9.733, 8.698, 1.711]]}}, "structure_relaxed_by_dft": {"cubic_cell_side_angstrom": 10.543, "positions_angstrom": {"Ga": [[10.101, 4.268, 7.542], [4.722, 6.02, 6.939], [4.831, 1.266, 7.671], [3.688, 1.961, 4.878], [2.065, 2.203, 7.739], [2.336, 9.994, 8.909], [1.998, 6.698, 6.514], [4.436, 4.096, 9.487], [4.556, 1.361, 0.04], [1.984, 5.437, 8.911], [6.465, 9.303, 0.35], [1.295, 0.006, 3.539], [1.06, 9.791, 6.079], [4.584, 6.332, 1.498]], "O": [[2.686, 3.743, 8.732], [6.331, 7.619, 10.167], [8.442, 6.926, 5.754], [9.554, 10.432, 8.339], [1.106, 6.445, 4.836], [6.213, 5.199, 6.005], [10.423, 10.526, 2.17], [0.705, 5.665, 7.531], [9.896, 1.529, 0.356], [0.275, 2.513, 7.19], [8.894, 4.079, 6.165], [3.156, 3.321, 3.74], [7.687, 4.811, 9.724], [3.318, 7.624, 0.812], [5.422, 5.332, 8.583], [10.089, 3.656, 9.32], [6.229, 5.442, 1.407], [6.773, 10.243, 9.322], [9.494, 2.35, 3.287], [5.505, 1.896, 4.484], [7.177, 4.032, 3.544], [4.978, 7.543, 5.697], [4.995, 10.43, 6.205], [3.587, 8.757, 3.355], [7.571, 9.687, 6.553], [1.167, 6.106, 10.36], [0.821, 8.972, 4.363], [7.554, 2.279, 1.231], [5.583, 8.198, 1.9], [3.867, 5.914, 3.174], [10.083, 8.71, 10.459], [5.273, 2.476, 9.318], [0.681, 7.806, 1.975], [6.391, 7.434, 7.579], [2.172, 9.735, 0.241], [2.916, 2.127, 0.458], [3.999, 0.273, 8.998], [5.031, 10.407, 0.978], [1.587, 4.891, 2.424], [1.334, 1.237, 9.432], [7.907, 9.789, 1.508], [9.334, 5.547, 3.657], [8.774, 7.212, 8.662], [6.956, 6.647, 3.714], [6.536, 1.524, 7.041], [1.149, 2.615, 1.937], [8.43, 1.374, 5.588], [8.313, 7.256, 1.55], [1.889, 0.285, 7.31], [2.927, 0.285, 4.717], [2.518, 0.327, 2.22], [7.342, 0.931, 3.332], [10.349, 8.447, 6.571], [1.305, 8.38, 8.784], [3.263, 5.336, 5.835], [0.579, 3.724, 4.599], [3.17, 6.588, 8.025], [9.162, 4.37, 1.407], [8.248, 2.016, 8.971], [6.289, 9.282, 4.407], [3.617, 2.342, 6.697], [0.468, 0.84, 5.035], [2.598, 8.508, 6.188], [3.727, 4.757, 0.573], [4.863, 2.599, 1.827], [8.959, 8.515, 3.622]], "Ta": [[4.057, 9.148, 5.15], [7.756, 5.165, 5.053]], "Ti": [[8.724, 1.062, 2.06], [10.534, 4.082, 2.901], [3.625, 9.321, 1.64], [9.962, 2.287, 5.165], [8.514, 3.469, 10.4], [7.006, 6.495, 9.061], [6.792, 0.595, 5.253], [1.304, 1.111, 0.848], [10.143, 7.588, 4.749], [7.673, 0.439, 8.053], [6.912, 8.061, 6.027], [10.072, 1.63, 9.025], [1.407, 7.781, 0.265], [7.074, 8.288, 2.968], [9.971, 8.506, 8.494], [2.946, 3.449, 1.812], [7.848, 5.582, 2.112], [6.332, 2.518, 2.841], [2.591, 5.202, 4.116], [9.663, 8.656, 1.685]]}}, "run_times": ["melt and quench on the learned potential PET-MAD-S 1.6 (with VASP's single points, to correct its pressure), 6 runs (97 to 103 atoms): 3,439 to 9,560 s each on 4 vCPUs (AMD EPYC, Intel Xeon).", "r²SCAN+rVV10 relaxation in VASP, 6 runs (97 to 103 atoms): 1,002 to 18,035 s each on 16 vCPUs (AMD EPYC, Intel Xeon).", "r²SCAN response to a field in VASP, 4 runs (97 to 102 atoms): 1,404 to 2,328 s each on 16 vCPUs (AMD EPYC, Intel Xeon).", "r²SCAN+rVV10 force constants in VASP, 4 runs (97 to 102 atoms): 1,462 to 3,755 s each on 16 vCPUs (AMD EPYC, Intel Xeon).", "r²SCAN+rVV10 elastic constants in VASP, 6 runs (97 to 103 atoms): 2,447 to 6,187 s each on 16 vCPUs (AMD EPYC, Intel Xeon).", "HSE06 levels in VASP, 4 runs (97 to 102 atoms): 280 to 345 s each on 16 vCPUs (AMD EPYC).", "r²SCAN optical spectrum in VASP, 4 runs (97 to 102 atoms): 770 to 985 s each on 16 vCPUs (AMD EPYC)."]}